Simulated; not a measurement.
{"formula": "HfTiO4", "space_group": "Cmmm", "property": "band gap", "method": {"name": "HSE06, without phonons or spin–orbit coupling, but for the values that name the coupling", "program": "dft", "known_error": "In our tests on 25 oxides of early transition metals to which it gave 2 to 4 eV, HSE06 missed the measured gap, mostly an edge of absorption, by 0.4 eV on average, and was usually too wide."}, "notes": ["The change that spin–orbit coupling makes to the gap is from HSE06 made self-consistent with it.", "Coordinates of k are in the reciprocal axes of the conventional cell."], "values": {"band_gap_eV": 3.74, "gap_type": "indirect", "valence_top_at": "Γ", "conduction_bottom_at": "zone-boundary point k = (0, 1, 0)", "least_direct_gap_eV": 3.88, "least_direct_gap_at": "Γ", "band_gap_with_spin_orbit_eV": 3.74, "least_direct_gap_with_spin_orbit_eV": 3.88}, "measured": ["Measured on HfTiO4 (orthorhombic, Pbcn): optical gap 3.42 eV (nanostructure, nanocrystalline sputtered film, allowed indirect transition, optical transmission)."], "structure": {"cell": {"a": 6.633, "b": 6.692, "c": 3.101}, "sites": [["Hf", "2a", 0, 0, 0], ["Ti", "2c", 0.5, 0, 0.5], ["O", "4h", 0.205, 0, 0.5], ["O", "4i", 0, 0.3129, 0]], "relaxed_in": "r²SCAN", "starting_structure": "a calculated one from the Alexandria database"}, "ground_state": {"method": "r²SCAN", "program": "dft", "energy_above_hull_meV_per_atom": 61, "band_gap_eV": 2.54, "band_gap_with_spin_orbit_eV": 2.54, "magnetic_order": "none"}, "notes_on_the_results": {"notes": ["The remaining notes are on the crystal's structure and ground state.", "Another structure of this formula, one from the Materials Project in space group P1, lies 32 meV per atom below the crystal."]}, "run_times": {"this_property": ["HSE06 single point with band energies, 2 runs (6 atoms, bands at 1 k-point): 6 s (128 k-points) and 7 s (54 k-points) on 16 vCPUs (AMD EPYC).", "HSE06+SOC single point with band energies (6 atoms, 54 k-points, bands at 1 k-point): 23 s on 16 vCPUs (AMD EPYC).", "Together these used 9.6 vCPU-minutes."]}}